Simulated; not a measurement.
{"formula": "Y2IrAgC", "space_group": "P4/mmm", "property": "relaxed structure and formation energy", "method": {"name": "r²SCAN", "program": "dft", "known_error": "On alloys and other crystals with few anions or none in our tests, it missed measured formation enthalpies by 0.05 eV per atom and volumes by 1.5% on average. Its competing phases and elements may have used one too. Put on one zero, their energies agreed within 0.13 meV per atom in nine of ten, but about one magnetic run in fifty ended in another state."}, "notes": ["A learned potential took the relaxation's first steps, and DFT finished it. No distortion of lower symmetry was looked for, except any that an order of spins or orbitals brings, so the crystal may be unstable against one.", "The values with spin–orbit coupling rest on a further run, with no atom moved. All the others leave it out.", "The hull is built from a list of measured and predicted phases of these elements, in the same method. Most of those were relaxed by a learned potential and then loosely by DFT, which in a few left the potential's cell as it was.", "In our tests the cohesive energies of 22 transition metals missed by 0.4 eV per atom on average, and a compound carries its elements' errors in proportion.", "The states at the Fermi level are averaged over about 0.1 eV.", "Our list of phases has no other structure of this formula, so none was compared."], "structure": {"cell": {"a": 5.016, "c": 3.849}, "sites": [["Y", "2e", 0, 0.5, 0.5], ["Ir", "1a", 0, 0, 0], ["Ag", "1c", 0.5, 0.5, 0], ["C", "1b", 0, 0, 0.5]], "relaxed_in": "r²SCAN", "before_relaxation": {"source": "a calculated one from the Open Quantum Materials Database", "space_group": "P4/mmm", "cell": {"a": 5.031, "c": 3.88}, "sites": [["Y", "2e", 0, 0.5, 0.5], ["Ir", "1a", 0, 0, 0], ["Ag", "1c", 0.5, 0.5, 0], ["C", "1b", 0, 0, 0.5]]}}, "values": {"formation_energy_eV_per_atom": -0.616, "energy_above_hull_meV_per_atom": 0, "cohesive_energy_eV_per_atom": 5.79, "band_gap_eV": 0.0, "states_at_fermi_level_per_eV_per_atom": 0.29, "unenhanced_sommerfeld_coefficient_mJ_per_K2_per_mol_of_atoms": 0.69, "density_g_per_cm3": 8.4, "volume_Å3_per_atom": 19.37, "magnetic_order": "none", "formation_energy_with_spin_orbit_eV_per_atom": -0.616, "band_gap_with_spin_orbit_eV": 0.0, "states_at_fermi_level_with_spin_orbit_per_eV_per_atom": 0.3, "dimensions_of_bonding": 3, "is_polar": false, "nearest_neighbours_Å": {"Ir–C": 1.92, "Y–C": 2.51, "Y–Ag": 3.16}, "neighbours": {"Y": "2 C at 2.51 Å (180° apart), 4 Ir at 3.16 Å, 4 Ag at 3.16 Å and 4 Y at 3.55 Å", "Ir": "2 C at 1.92 Å (180° apart), 8 Y at 3.16 Å and 4 Ag at 3.55 Å", "Ag": "8 Y at 3.16 Å and 4 Ir at 3.55 Å", "C": "2 Ir at 1.92 Å (180° apart) and 4 Y at 2.51 Å [CIr₂Y₄ octahedron]"}, "shortest_distances_of_other_pairs_Å": {"Ir–Ir": 3.85, "Ag–Ag": 3.85}, "lowest_mixture_of_other_formulas": [{"formula": "Y4Ir3Ag", "space_group": "R-3m", "share_of_atoms": 0.47, "formation_energy_eV_per_atom": -0.769, "structure_is_by_analogy": true}, {"formula": "Y4C7", "space_group": "P2_1/c", "share_of_atoms": 0.314, "formation_energy_eV_per_atom": -0.451, "structure_is_from": "the Materials Project"}, {"formula": "Y14Ag51", "space_group": "P-6", "share_of_atoms": 0.18, "formation_energy_eV_per_atom": -0.239, "structure_is_from": "the Materials Project"}, {"formula": "YIr2", "space_group": "Fd-3m", "share_of_atoms": 0.035, "formation_energy_eV_per_atom": -0.872, "structure_is_from": "the Materials Project"}], "energy_above_that_mixture_meV_per_atom": -39}, "notes_on_the_results": {"notes": ["The formation energy is relative to hcp Y (ferromagnetic in r²SCAN, unlike the real metal; the moments lower that metal by about 40 meV per Y atom), fcc Ir, fcc Ag and graphite.", "No lower state came from starting with parallel spins.", "Its electrons could fill whole bands, but these overlap the next by at least 1.81 eV."]}, "run_times": {"relaxation_and_ground_state": ["The learned potential PET-MAD, first guess at the structure, which DFT may not use (5 atoms): 11 s on 4 vCPUs (AMD EPYC).", "r²SCAN single point, 5 runs (5 atoms): from 8 s (96 k-points, spin-polarised) to 17 s (882 k-points) on 4 vCPUs, summing to 57 s.", "r²SCAN relaxation, 2 runs (5 atoms): 13 s (384 k-points, 5 steps) and 14 s (882 k-points, 3 steps) on 4 vCPUs (AMD EPYC).", "r²SCAN single point with band energies (5 atoms, 448 k-points, bands at 228 k-points): 12 s on 4 vCPUs (AMD EPYC).", "r²SCAN single point with density of states (5 atoms, 250 k-points, 2,000-point k-mesh for the density of states): 11 s on 4 vCPUs (Intel Xeon).", "r²SCAN+SOC single point with density of states (5 atoms, 250 k-points, 2,000-point k-mesh for the density of states): 12 s on 16 vCPUs (AMD EPYC).", "Together these used 11 vCPU-minutes."]}}